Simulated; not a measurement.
{"series": "H as an interstitial at the interfaces of Al3Sc (L12)", "what_changes": "the other material or the faces that meet", "about": "These values are gathered from the members' own records, and the series may have further members that aren't given here. A pair of members is compared in the methods that have both. The methods disagree on it if two put it in opposite orders, each by more than any stated margin, and it's otherwise too close to tell if one is within that margin. Signs are counted likewise. A percentage is null where the mean size is within the margin. Agreement between methods doesn't show that they're right.", "quantities": [{"quantity": "segregation energy, in eV: the guest's lowest form at the interface less its lowest in the bulk, so negative where it's bound", "methods_and_checks": [{"for": ["coincidence interface of Al3Sc(111) with two sheets of graphene"], "about": "r²SCAN+rVV10 relaxations, from a learned potential's search, with the other methods as single points on those structures, scaled to their own lattices. They're at 0 K, with one guest in a small periodic cell. A guest is kept to its named sort of site, in the bulk too, though it may prefer another. In our tests on 6 cases at interfaces, twice the area moved the lowest segregation energy by 0.04 eV on average (8% of the mean size, and at most 0.11 eV), and the change in the work of separation by 0.07 eV on average (8% of the mean size, and at most 0.18 eV). Harder searches on other potentials found a form over 0.05 eV lower, in the bulk or at the interface, in none of 20 random cases, and on the faces in 4 of 20. None of those tests had a compound wire or SiO2. An added guest in a conducting compound has many forms. Too few measurements could be compared to pass or fail our segregation energies at interfaces. Against the only one, a loosely measured enthalpy at Al's interface with Al₂O₃, r²SCAN bound the guest too weakly, by 57% of the measured size."}, {"for": ["coincidence interface of Al3Sc(111) with Si-terminated 3C-SiC(111)", "coincidence interface of Al3Sc(111) with Ti(0001)", "coincidence interface of Al3Sc(111) with N-terminated wurtzite AlN(000-1)", "metastable form of the coincidence interface of Al3Sc(111) with N-terminated wurtzite AlN(000-1)", "coincidence interface of Al3Sc(111) with Ru(0001)", "coincidence interface of Al3Sc(111) with Ti-terminated TiN(111)", "coincidence interface of Al3Sc(111) with N-terminated TiN(111)", "coincidence interface of Al3Sc(111) with O-terminated α-quartz SiO2(0001)"], "about": "r²SCAN relaxations, from a learned potential's search, with the other methods as single points on those structures, scaled to their own lattices. They're at 0 K, with one guest in a small periodic cell. A guest is kept to its named sort of site, in the bulk too, though it may prefer another. In our tests on 6 cases at interfaces, twice the area moved the lowest segregation energy by 0.04 eV on average (8% of the mean size, and at most 0.11 eV), and the change in the work of separation by 0.07 eV on average (8% of the mean size, and at most 0.18 eV). Harder searches on other potentials found a form over 0.05 eV lower, in the bulk or at the interface, in none of 20 random cases, and on the faces in 4 of 20. None of those tests had a compound wire or SiO2. An added guest in a conducting compound has many forms. Too few measurements could be compared to pass or fail our segregation energies at interfaces. Against the only one, a loosely measured enthalpy at Al's interface with Al₂O₃, r²SCAN bound the guest too weakly, by 57% of the measured size."}, {"for": ["coincidence interface of Al3Sc(111) with hcp Co(0001)"], "about": "A guest is kept to its named sort of site, in the bulk too, though it may prefer another. In our tests on 6 cases at interfaces, twice the area moved the lowest segregation energy by 0.04 eV on average (8% of the mean size, and at most 0.11 eV), and the change in the work of separation by 0.07 eV on average (8% of the mean size, and at most 0.18 eV). Harder searches on other potentials found a form over 0.05 eV lower, in the bulk or at the interface, in none of 20 random cases, and on the faces in 4 of 20. None of those tests had a compound wire or SiO2. An added guest in a conducting compound has many forms. Too few measurements could be compared to pass or fail our segregation energies at interfaces. Against the only one, a loosely measured enthalpy at Al's interface with Al₂O₃, r²SCAN bound the guest too weakly, by 57% of the measured size."}], "members": [{"member": "coincidence interface of Al3Sc(111) with two sheets of graphene", "r²SCAN+rVV10": -1.22, "rev-vdW-DF2": -1.11, "RPBE+D4": -1.1}, {"member": "coincidence interface of Al3Sc(111) with Si-terminated 3C-SiC(111)", "r²SCAN": -0.96, "PBEsol": -0.73, "RPBE": -0.85}, {"member": "coincidence interface of Al3Sc(111) with Ti(0001)", "r²SCAN": -1.48, "PBEsol": -1.34, "RPBE": -1.34}, {"member": "coincidence interface of Al3Sc(111) with hcp Co(0001)"}, {"member": "coincidence interface of Al3Sc(111) with N-terminated wurtzite AlN(000-1)", "r²SCAN": -1.03, "PBEsol": -0.95, "RPBE": -0.95}, {"member": "metastable form of the coincidence interface of Al3Sc(111) with N-terminated wurtzite AlN(000-1)", "note": "The clean interface is only metastable. ", "r²SCAN": -1.23, "PBEsol": -1.09, "RPBE": -1.11}, {"member": "coincidence interface of Al3Sc(111) with Ru(0001)", "r²SCAN": -0.64, "PBEsol": -0.65, "RPBE": -0.61}, {"member": "coincidence interface of Al3Sc(111) with Ti-terminated TiN(111)", "r²SCAN": -1.42, "PBEsol": -1.31, "RPBE": -1.29}, {"member": "coincidence interface of Al3Sc(111) with N-terminated TiN(111)", "r²SCAN": -0.9, "PBEsol": -0.77, "RPBE": -0.78}, {"member": "coincidence interface of Al3Sc(111) with O-terminated α-quartz SiO2(0001)", "r²SCAN": -1.41, "PBEsol": -1.08, "RPBE": -1.24}]}, {"quantity": "change in the ideal work of separation, in eV for each guest, when the interface is parted into two free faces, with the guest on the face of the wire", "methods_and_checks": [{"for": ["coincidence interface of Al3Sc(111) with two sheets of graphene"], "about": "r²SCAN+rVV10 relaxations, from a learned potential's search, with the other methods as single points on those structures, scaled to their own lattices. They're at 0 K, with one guest in a small periodic cell. A guest is kept to its named sort of site, in the bulk too, though it may prefer another. In our tests on 6 cases at interfaces, twice the area moved the lowest segregation energy by 0.04 eV on average (8% of the mean size, and at most 0.11 eV), and the change in the work of separation by 0.07 eV on average (8% of the mean size, and at most 0.18 eV). Harder searches on other potentials found a form over 0.05 eV lower, in the bulk or at the interface, in none of 20 random cases, and on the faces in 4 of 20. None of those tests had a compound wire or SiO2. An added guest in a conducting compound has many forms. This sort missed its lab check, of the sign of a guest's effect on adhesion. With the guest in the lowest form that counted on either face, r²SCAN (in some cases r²SCAN+rVV10) had the right sign in 12 of 13 cases where it lowers a measured adhesion, and in 6 of 11 where it raises one (3 of 11 before we found values on oxides' faces unsound, and stopped counting them). With the guest kept on the wire's face those were 9 of 13 and 9 of 11. Most of the measurements are loose, and a bare face can be far more reactive than a real one."}, {"for": ["coincidence interface of Al3Sc(111) with Si-terminated 3C-SiC(111)", "coincidence interface of Al3Sc(111) with Ti(0001)", "coincidence interface of Al3Sc(111) with N-terminated wurtzite AlN(000-1)", "metastable form of the coincidence interface of Al3Sc(111) with N-terminated wurtzite AlN(000-1)", "coincidence interface of Al3Sc(111) with Ru(0001)", "coincidence interface of Al3Sc(111) with Ti-terminated TiN(111)", "coincidence interface of Al3Sc(111) with N-terminated TiN(111)", "coincidence interface of Al3Sc(111) with O-terminated α-quartz SiO2(0001)"], "about": "r²SCAN relaxations, from a learned potential's search, with the other methods as single points on those structures, scaled to their own lattices. They're at 0 K, with one guest in a small periodic cell. A guest is kept to its named sort of site, in the bulk too, though it may prefer another. In our tests on 6 cases at interfaces, twice the area moved the lowest segregation energy by 0.04 eV on average (8% of the mean size, and at most 0.11 eV), and the change in the work of separation by 0.07 eV on average (8% of the mean size, and at most 0.18 eV). Harder searches on other potentials found a form over 0.05 eV lower, in the bulk or at the interface, in none of 20 random cases, and on the faces in 4 of 20. None of those tests had a compound wire or SiO2. An added guest in a conducting compound has many forms. This sort missed its lab check, of the sign of a guest's effect on adhesion. With the guest in the lowest form that counted on either face, r²SCAN (in some cases r²SCAN+rVV10) had the right sign in 12 of 13 cases where it lowers a measured adhesion, and in 6 of 11 where it raises one (3 of 11 before we found values on oxides' faces unsound, and stopped counting them). With the guest kept on the wire's face those were 9 of 13 and 9 of 11. Most of the measurements are loose, and a bare face can be far more reactive than a real one."}, {"for": ["coincidence interface of Al3Sc(111) with hcp Co(0001)"], "about": "A guest is kept to its named sort of site, in the bulk too, though it may prefer another. In our tests on 6 cases at interfaces, twice the area moved the lowest segregation energy by 0.04 eV on average (8% of the mean size, and at most 0.11 eV), and the change in the work of separation by 0.07 eV on average (8% of the mean size, and at most 0.18 eV). Harder searches on other potentials found a form over 0.05 eV lower, in the bulk or at the interface, in none of 20 random cases, and on the faces in 4 of 20. None of those tests had a compound wire or SiO2. An added guest in a conducting compound has many forms. This sort missed its lab check, of the sign of a guest's effect on adhesion. With the guest in the lowest form that counted on either face, r²SCAN (in some cases r²SCAN+rVV10) had the right sign in 12 of 13 cases where it lowers a measured adhesion, and in 6 of 11 where it raises one (3 of 11 before we found values on oxides' faces unsound, and stopped counting them). With the guest kept on the wire's face those were 9 of 13 and 9 of 11. Most of the measurements are loose, and a bare face can be far more reactive than a real one."}], "members": [{"member": "coincidence interface of Al3Sc(111) with two sheets of graphene", "r²SCAN+rVV10": 0.02, "rev-vdW-DF2": 0.02, "RPBE+D4": 0.0}, {"member": "coincidence interface of Al3Sc(111) with Si-terminated 3C-SiC(111)", "note": "In r²SCAN, PBEsol and RPBE, on the faces, the cell without the guest is magnetic, and the guest can change its moments. The clean Al3Sc parts more easily within itself, so this isn't where the joint would break, and its own atoms may also gain by staying on the other face. ", "r²SCAN": -0.28, "PBEsol": -0.37, "RPBE": -0.28}, {"member": "coincidence interface of Al3Sc(111) with Ti(0001)", "note": "In r²SCAN, PBEsol and RPBE, on the faces, the cell without the guest is magnetic, and the guest can change its moments. The clean Al3Sc parts more easily within itself, so this isn't where the joint would break, and its own atoms may also gain by staying on the other face.", "r²SCAN": 0.25, "PBEsol": 0.24, "RPBE": 0.21}, {"member": "coincidence interface of Al3Sc(111) with hcp Co(0001)"}, {"member": "coincidence interface of Al3Sc(111) with N-terminated wurtzite AlN(000-1)", "note": "In a form that counts on the faces, the pushed Al atom lies 4.4 Å from the guest. So they're nearly two separate defects, which may gain more by parting further than was allowed. In r²SCAN, PBEsol and RPBE, on the faces, the cell without the guest is magnetic, and the guest can change its moments. The clean Al3Sc parts more easily within itself, so this isn't where the joint would break, and its own atoms may also gain by staying on the other face. So its faces are metastable, and the value of a guest that disturbs them is unsure by up to about 0.4 eV. ", "r²SCAN": -0.39, "PBEsol": -0.25, "RPBE": -0.39}, {"member": "metastable form of the coincidence interface of Al3Sc(111) with N-terminated wurtzite AlN(000-1)", "note": "The clean interface is only metastable. In r²SCAN, PBEsol and RPBE, on the faces, the cell without the guest is magnetic, and the guest can change its moments. The clean Al3Sc parts more easily within itself, so this isn't where the joint would break, and its own atoms may also gain by staying on the other face. So its faces are metastable, and the value of a guest that disturbs them is unsure by up to about 1.0 eV. ", "r²SCAN": -0.55, "PBEsol": -0.39, "RPBE": -0.53}, {"member": "coincidence interface of Al3Sc(111) with Ru(0001)", "note": "The clean Al3Sc parts more easily within itself, so this isn't where the joint would break, and its own atoms may also gain by staying on the other face.", "r²SCAN": -0.6, "PBEsol": -0.47, "RPBE": -0.53}, {"member": "coincidence interface of Al3Sc(111) with Ti-terminated TiN(111)", "note": "In r²SCAN, PBEsol and RPBE, on the faces, the cell without the guest is magnetic, and the guest can change its moments. The clean Al3Sc parts more easily within itself, so this isn't where the joint would break, and its own atoms may also gain by staying on the other face.", "r²SCAN": 0.18, "PBEsol": 0.2, "RPBE": 0.15}, {"member": "coincidence interface of Al3Sc(111) with N-terminated TiN(111)", "note": "The clean Al3Sc parts more easily within itself, so this isn't where the joint would break, and its own atoms may also gain by staying on the other face.", "r²SCAN": -0.36, "PBEsol": -0.36, "RPBE": -0.37}, {"member": "coincidence interface of Al3Sc(111) with O-terminated α-quartz SiO2(0001)", "note": "In a form that counts on the faces, the pushed Al atom lies 4.2 Å from the guest. So they're nearly two separate defects, which may gain more by parting further than was allowed. In r²SCAN, PBEsol and RPBE, on the faces, the cell without the guest is magnetic, and the guest can change its moments. The clean Al3Sc parts more easily within itself, so this isn't where the joint would break, and its own atoms may also gain by staying on the other face. So its faces are metastable, and the value of a guest that disturbs them is unsure by up to about 3.8 eV. The bare oxygen-rich face is far more reactive than a real one, and the lowest way of pairing its oxygens wasn't searched for.", "r²SCAN": -0.11, "PBEsol": -0.19, "RPBE": -0.24}]}, {"quantity": "change in the ideal work of separation, in eV for each guest, when the interface is parted into two free faces, with the guest on the face of the other material", "methods_and_checks": [{"for": ["coincidence interface of Al3Sc(111) with two sheets of graphene"], "about": "r²SCAN+rVV10 relaxations, from a learned potential's search, with the other methods as single points on those structures, scaled to their own lattices. They're at 0 K, with one guest in a small periodic cell. A guest is kept to its named sort of site, in the bulk too, though it may prefer another. In our tests on 6 cases at interfaces, twice the area moved the lowest segregation energy by 0.04 eV on average (8% of the mean size, and at most 0.11 eV), and the change in the work of separation by 0.07 eV on average (8% of the mean size, and at most 0.18 eV). Harder searches on other potentials found a form over 0.05 eV lower, in the bulk or at the interface, in none of 20 random cases, and on the faces in 4 of 20. None of those tests had a compound wire or SiO2. An added guest in a conducting compound has many forms. This sort missed its lab check, of the sign of a guest's effect on adhesion. With the guest in the lowest form that counted on either face, r²SCAN (in some cases r²SCAN+rVV10) had the right sign in 12 of 13 cases where it lowers a measured adhesion, and in 6 of 11 where it raises one (3 of 11 before we found values on oxides' faces unsound, and stopped counting them). With the guest kept on the wire's face those were 9 of 13 and 9 of 11. Most of the measurements are loose, and a bare face can be far more reactive than a real one."}, {"for": ["coincidence interface of Al3Sc(111) with Si-terminated 3C-SiC(111)", "coincidence interface of Al3Sc(111) with Ti(0001)", "coincidence interface of Al3Sc(111) with N-terminated wurtzite AlN(000-1)", "metastable form of the coincidence interface of Al3Sc(111) with N-terminated wurtzite AlN(000-1)", "coincidence interface of Al3Sc(111) with Ru(0001)", "coincidence interface of Al3Sc(111) with Ti-terminated TiN(111)", "coincidence interface of Al3Sc(111) with N-terminated TiN(111)"], "about": "r²SCAN relaxations, from a learned potential's search, with the other methods as single points on those structures, scaled to their own lattices. They're at 0 K, with one guest in a small periodic cell. A guest is kept to its named sort of site, in the bulk too, though it may prefer another. In our tests on 6 cases at interfaces, twice the area moved the lowest segregation energy by 0.04 eV on average (8% of the mean size, and at most 0.11 eV), and the change in the work of separation by 0.07 eV on average (8% of the mean size, and at most 0.18 eV). Harder searches on other potentials found a form over 0.05 eV lower, in the bulk or at the interface, in none of 20 random cases, and on the faces in 4 of 20. None of those tests had a compound wire or SiO2. An added guest in a conducting compound has many forms. This sort missed its lab check, of the sign of a guest's effect on adhesion. With the guest in the lowest form that counted on either face, r²SCAN (in some cases r²SCAN+rVV10) had the right sign in 12 of 13 cases where it lowers a measured adhesion, and in 6 of 11 where it raises one (3 of 11 before we found values on oxides' faces unsound, and stopped counting them). With the guest kept on the wire's face those were 9 of 13 and 9 of 11. Most of the measurements are loose, and a bare face can be far more reactive than a real one."}, {"for": ["coincidence interface of Al3Sc(111) with hcp Co(0001)"], "about": "A guest is kept to its named sort of site, in the bulk too, though it may prefer another. In our tests on 6 cases at interfaces, twice the area moved the lowest segregation energy by 0.04 eV on average (8% of the mean size, and at most 0.11 eV), and the change in the work of separation by 0.07 eV on average (8% of the mean size, and at most 0.18 eV). Harder searches on other potentials found a form over 0.05 eV lower, in the bulk or at the interface, in none of 20 random cases, and on the faces in 4 of 20. None of those tests had a compound wire or SiO2. An added guest in a conducting compound has many forms. This sort missed its lab check, of the sign of a guest's effect on adhesion. With the guest in the lowest form that counted on either face, r²SCAN (in some cases r²SCAN+rVV10) had the right sign in 12 of 13 cases where it lowers a measured adhesion, and in 6 of 11 where it raises one (3 of 11 before we found values on oxides' faces unsound, and stopped counting them). With the guest kept on the wire's face those were 9 of 13 and 9 of 11. Most of the measurements are loose, and a bare face can be far more reactive than a real one."}], "members": [{"member": "coincidence interface of Al3Sc(111) with two sheets of graphene", "r²SCAN+rVV10": 1.9, "rev-vdW-DF2": 1.87, "RPBE+D4": 1.98}, {"member": "coincidence interface of Al3Sc(111) with Si-terminated 3C-SiC(111)", "note": "In r²SCAN, PBEsol and RPBE, on the faces, the cell without the guest is magnetic, and the guest can change its moments. The clean Al3Sc parts more easily within itself, so this isn't where the joint would break, and its own atoms may also gain by staying on the other face. ", "r²SCAN": -1.3, "PBEsol": -1.37, "RPBE": -1.39}, {"member": "coincidence interface of Al3Sc(111) with Ti(0001)", "note": "In r²SCAN, PBEsol and RPBE, on the faces, the cell without the guest is magnetic, and the guest can change its moments. The clean Al3Sc parts more easily within itself, so this isn't where the joint would break, and its own atoms may also gain by staying on the other face.", "r²SCAN": -0.44, "PBEsol": -0.42, "RPBE": -0.48}, {"member": "coincidence interface of Al3Sc(111) with hcp Co(0001)"}, {"member": "coincidence interface of Al3Sc(111) with N-terminated wurtzite AlN(000-1)", "note": "In a form that counts on the faces, the pushed Al atom lies 4.4 Å from the guest. So they're nearly two separate defects, which may gain more by parting further than was allowed. In r²SCAN, PBEsol and RPBE, on the faces, the cell without the guest is magnetic, and the guest can change its moments. The clean Al3Sc parts more easily within itself, so this isn't where the joint would break, and its own atoms may also gain by staying on the other face. So its faces are metastable, and the value of a guest that disturbs them is unsure by up to about 0.4 eV. ", "r²SCAN": -2.09, "PBEsol": -2.19, "RPBE": -2.12}, {"member": "metastable form of the coincidence interface of Al3Sc(111) with N-terminated wurtzite AlN(000-1)", "note": "The clean interface is only metastable. In r²SCAN, PBEsol and RPBE, on the faces, the cell without the guest is magnetic, and the guest can change its moments. The clean Al3Sc parts more easily within itself, so this isn't where the joint would break, and its own atoms may also gain by staying on the other face. So its faces are metastable, and the value of a guest that disturbs them is unsure by up to about 1.0 eV. ", "r²SCAN": -1.87, "PBEsol": -2.01, "RPBE": -1.95}, {"member": "coincidence interface of Al3Sc(111) with Ru(0001)", "note": "The clean Al3Sc parts more easily within itself, so this isn't where the joint would break, and its own atoms may also gain by staying on the other face.", "r²SCAN": -0.76, "PBEsol": -0.72, "RPBE": -0.7}, {"member": "coincidence interface of Al3Sc(111) with Ti-terminated TiN(111)", "note": "In r²SCAN, PBEsol and RPBE, on the faces, the cell without the guest is magnetic, and the guest can change its moments. The clean Al3Sc parts more easily within itself, so this isn't where the joint would break, and its own atoms may also gain by staying on the other face.", "r²SCAN": -0.61, "PBEsol": -0.64, "RPBE": -0.66}, {"member": "coincidence interface of Al3Sc(111) with N-terminated TiN(111)", "note": "The clean Al3Sc parts more easily within itself, so this isn't where the joint would break, and its own atoms may also gain by staying on the other face.", "r²SCAN": -1.36, "PBEsol": -1.51, "RPBE": -1.34}]}]}